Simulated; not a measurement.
{"formula": "C7H8CuIN2O2", "space_group": "P-1", "property": "refractive index and optical absorption", "method": {"name": "r²SCAN+rVV10 by independent particles, moved to HSE06's gap, without excitons, local fields, phonons or spin–orbit coupling", "program": "dft", "known_error": "In our tests on 54 crystals with direct gaps over 1.2 eV, it missed the refractive index measured below the gap by 3% on average, while Abbe numbers were about a quarter too high, and absorption near the edge was often only half the measured."}, "notes": ["Local fields would lower the index and the absorption most for light polarised perpendicular to its chains. If p, d or f levels of I form a band edge, spin–orbit coupling mixes them, which can brighten a weak or forbidden transition, though not one that parity forbids, and can shrink the spread between polarisations.", "The onsets share the error of HSE06's gap. In our tests on 80 compounds of Cu or Ag, HSE06 missed the measured gap by 0.35 eV on average, and was usually too narrow.", "Coordinates of k are in the reciprocal axes of the conventional cell.", "The remaining notes are on the crystal's structure and ground state.", "r²SCAN binds monovalent Cu in halides too weakly against divalent Cu and the metal, by 0.3 to 0.5 eV for each Cu atom in our tests against measurement. So it makes the real CuCl, CuBr and CuI unstable, and halides with less Cu too stable.", "r²SCAN+rVV10 puts Cu's and Ag's filled d levels too high, so such a compound's gap is typically 0.6 to 1.1 eV too narrow, and can close."], "caution": "Some of these results are doubtful; see the notes after them.", "values": {"refractive_index_at_long_wavelengths": 1.91, "electronic_permittivity": 3.64, "refractive_index_at_589_nm": 2.01, "refractive_index_at_589_nm_by_polarisation": {"at 40° from a": 1.77, "at 35° from c": 2.06, "at 37° from b": 2.17}, "birefringence_at_long_wavelengths": 0.308, "birefringence_at_589_nm": 0.4, "abbe_number": null, "onset_of_direct_absorption_at_1_per_μm_eV": 2.55, "onset_above_band_gap_eV": 0.18, "onset_of_direct_absorption_at_10_per_μm_eV": 3.4, "direct_absorption_at_589_nm_per_μm": 0, "efficiency_of_an_ideal_solar_cell_0.5_μm_thick_by_direct_absorption_percent": 12.1}, "structure": {"cell": {"a": 4.166, "b": 9.644, "c": 11.223, "alpha": 83.01, "beta": 89.3, "gamma": 84.39}, "sites": [["N", "2i", 0.1064, 0.1989, 0.2207], ["N", "2i", 0.2546, 0.7145, 0.6397], ["H", "2i", -0.0125, 0.9208, 0.1195], ["H", "2i", 0.0716, 0.5673, 0.917], ["H", "2i", 0.1968, 0.1244, 0.2863], ["H", "2i", 0.1484, 0.8517, -0.0131], ["H", "2i", 0.2494, 0.2226, 0.149], ["H", "2i", 0.2655, 0.5906, 0.3433], ["H", "2i", 0.3997, 0.9342, 0.0797], ["H", "2i", 0.4178, 0.37, 0.4769], ["Cu", "2i", 0.1771, 0.8875, 0.5237], ["C", "2i", 0.1111, 0.6975, 0.7486], ["C", "2i", 0.19, 0.5769, 0.8304], ["C", "2i", 0.1979, 0.8703, 0.0784], ["C", "2i", 0.4124, 0.4727, 0.7984], ["C", "2i", 0.4419, 0.5111, 0.3151], ["C", "2i", 0.4867, 0.3449, 0.8849], ["C", "2i", 0.4721, 0.6107, 0.6107], ["O", "2i", 0.2722, 0.7398, 0.1529], ["O", "2i", 0.3444, 0.3194, 0.9792], ["I", "2i", 0.2959, 0.112, 0.6258]], "relaxed_in": "r²SCAN+rVV10", "starting_structure": "a measured one from the Crystallography Open Database"}, "ground_state": {"method": "r²SCAN+rVV10", "program": "dft", "energy_above_hull_meV_per_atom": 199, "magnetic_order": "none"}, "notes_on_the_results": {"notes": ["Every transition is moved up by 1.00 eV, which makes the least direct gap 2.39 eV, as in HSE06. That is also its band gap, to within 0.02 eV.", "The transition across r²SCAN+rVV10's least direct gap, at the zone-boundary point k = (0, 0, 0.5), is weak: its Kane energy 2|p|²/m is 0.02 eV, as a mean over polarisations. The first transition at that point whose mean Kane energy is 1 eV or more lies 2.83 eV higher.", "Some polarisation reaches 1 per μm at 2.39 eV, and each has done so by 3.39 eV. But they don't all reach it at once until 4.09 eV.", "Up to 9 eV, the mean ε₂, smoothed, has peaks of 1.4 at 3.5 eV, 1.6 at 4.0 eV, 4.6 at 5.7 eV and 3.2 at 8.4 eV.", "The mean index rises by 0.1484 from 656 to 486 nm, for an Abbe number of 6.8, which doesn't count, since the crystal absorbs at or near those wavelengths.", "Sunlight (AM1.5G) offers 7.8 mA/cm² above the band gap of 2.37 eV, of which a film 500 nm thick on a mirror, with no reflection at its front, absorbs 6.4. With only the radiative loss of a perfect absorber with that gap, a film's efficiency would be 12.1%.", "Spin–orbit coupling, which is left out, narrows the least direct gap by 0.10 eV, and may move the onsets by as much.", "The remaining notes are on the crystal's structure and ground state.", "Its volume ends 7% smaller than in the measured structure from which it began. The calculation leaves out thermal and zero-point expansion."]}, "run_times": {"this_property": ["HSE06 single point with band energies (42 atoms, 32 k-points, bands at 5 k-points): 47 s on 32 vCPUs (AMD EPYC).", "r²SCAN+rVV10 single point with independent-particle optics, 2 runs (42 atoms, 48 k-points): 33 s (1 k-point for the optics, 51 empty bands) and 5.8 min (106 empty bands) on 16 vCPUs (AMD EPYC).", "Together these used 2.1 vCPU-hours."]}}